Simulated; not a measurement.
{"conductor": "TaC (rock salt)", "boundary": "Σ9 (114)[1-10] symmetric tilt boundary", "disorientation_deg": 38.9, "series": ["The resistance of grain boundaries in TaC (rock salt): symmetric tilt about [1-10]", "The resistance of grain boundaries in TaC (rock salt): the misorientation of the (114) twin, on other planes through [1-10]", "The resistance of the Σ9 (114)[1-10] symmetric tilt boundary in cubic conductors"], "method": "Landauer transmission at zero bias between two semi-infinite perfect crystals, from plane-wave PAW DFT in our DFT code, in r²SCAN, PBEsol, LAK (the meta-GGA of Lebeda, Aschebrock and Kümmel) and PBEsol+SOC (with spin–orbit coupling), all on one structure. The junction's potential comes from a slab of 208 atoms, with about 15 Å or more of each crystal, k-points that span 57 Å or more, Fermi–Dirac occupations at 300 K and no search for lower electronic states. Each crystal's potential comes from a bulk run of its own. The plane waves fade out smoothly around 390 eV in r²SCAN, 390 eV in PBEsol, 570 eV in LAK and 390 eV in PBEsol+SOC. The conductance per area, G, is averaged over the electrons' energies at 300 K, with the atoms at rest, and is summed over 346 inequivalent k-points in r²SCAN, which the program refined. With G₁ and G₂ the perfect crystals' ballistic conductances, the specific resistance is 1/G − (1/G₁ + 1/G₂)/2, a formula that takes the arriving electrons' directions to be randomised. 1 fΩ m² is 10⁻¹⁵ Ω m². In r²SCAN, PBEsol, LAK and PBEsol+SOC we left out the program's second self-consistent run, at 300 K and on refined k-points.", "structure_found_by": "The clean boundary is flat, ordered and at 0 K. 1,441 trials on interatomic potentials, ranked by the learned potential PET-MAD, proposed its forms, at the crystal's own composition. r²SCAN relaxed the best in a periodic bicrystal, whose boundaries are about 13 Å apart, and this is the lowest that ended soundly, or the simplest that ties with it. It was then set between two perfect crystals at r²SCAN's lattice, which were held at the offset of that bicrystal's grains, and r²SCAN relaxed the 25 Å between them again, in a slab with about 7 Å or more of each.", "tests": "On 15 ordered grain boundaries in 11 conductors, 25 Å of each crystal in the slab changed the resistance by at most 0.5%. Relaxing a region about 10 Å thicker around each of those boundaries changed its resistance by at most 2%. As a second code, SIESTA with TBtrans repeated 200 of our smaller ordered boundaries in PBEsol, on the same structures and by the same formula. Of those, 95 had a guest, and 183 were drawn at random. It gave no result on 2 more. Our DFT code's whole resistance differed from SIESTA's by a median 1.3%, and by at most 20%.", "lab_check": "We found no usable measurement of the resistance of a boundary or fault in such a compound. On elemental metals' clean boundaries this method missed its lab check, as in earlier studies, since real polycrystals resisted up to several times as much.", "doubts": ["Some of these results are doubtful; see the notes after them."], "results": {"r²SCAN": {"specific_resistance_fOhm_m2": 1.73, "conductance_per_fOhm_m2": 0.3713, "perfect_crystal's_ballistic_conductance_per_fOhm_m2": 1.04, "percent_of_channels_reflected": 64.2, "program's_estimate_of_the_k_sum's_error_in_the_conductance_percent": 0.7}, "PBEsol": {"specific_resistance_fOhm_m2": 1.72, "conductance_per_fOhm_m2": 0.3728, "perfect_crystal's_ballistic_conductance_per_fOhm_m2": 1.03, "percent_of_channels_reflected": 63.9, "program's_estimate_of_the_k_sum's_error_in_the_conductance_percent": 0.7}, "LAK": {"specific_resistance_fOhm_m2": 1.69, "conductance_per_fOhm_m2": 0.3776, "perfect_crystal's_ballistic_conductance_per_fOhm_m2": 1.04, "percent_of_channels_reflected": 63.7, "program's_estimate_of_the_k_sum's_error_in_the_conductance_percent": 0.7}, "PBEsol+SOC": {"specific_resistance_fOhm_m2": 1.74, "conductance_per_fOhm_m2": 0.3683, "perfect_crystal's_ballistic_conductance_per_fOhm_m2": 1.03, "percent_of_channels_reflected": 64.2, "program's_estimate_of_the_k_sum's_error_in_the_conductance_percent": 0.8}}, "range_across_methods_as_percent_of_their_mean": 3.4, "resistivity_that_one_such_boundary_across_a_line_every_10_nm_would_add_uOhm_cm": {"r²SCAN": 17.3, "PBEsol": 17.2, "LAK": 16.9, "PBEsol+SOC": 17.4}, "copper_calculated_likewise": {"boundary": "Σ5 (210)[001] symmetric tilt boundary", "specific_resistance_fOhm_m2": {"r²SCAN": 0.142, "PBEsol": 0.14, "LAK": 0.146}, "this_boundary's_over_that": {"r²SCAN": 12, "PBEsol": 12, "LAK": 12}}, "the_boundary": {"about": "In r²SCAN, for the clean boundary in the periodic bicrystal. A bond joins unlike atoms within 2.79 Å. An atom is disturbed if its neighbours lie, as a root mean square, over a tenth of the shortest bond from their places in either grain.", "lattice_constants_A": [4.462, 4.462, 4.462], "energy_J_m2": 2.154, "excess_volume_A3_per_A2": 0.37, "repeat's_area_A2": 42.2, "the_boundary's_plane_is": "a glide plane", "disturbed_atoms_per_nm2": 52.1, "net_bonds_missing_per_nm2": 14.2, "shortest_distances_A": {"bicrystal": {"C–C": 1.49, "C–Ta": 2.07, "Ta–Ta": 2.93}, "bulk": {"C–C": 3.16, "C–Ta": 2.23, "Ta–Ta": 3.16}}}, "its_electrons": {"method": "r²SCAN", "percent_reflected_at_0.15_eV_below_the_Fermi_level_at_it_and_0.15_eV_above": [64, 64, 64], "least_and_most_Bader_charge_e": {"between_the_crystals": {"C": [-2.03, -1.26], "Ta": [1.62, 2.04]}, "in_the_lower_crystal": {"C": -2.01, "Ta": 2.02}}}, "structure": {"repeat_in_the_plane_A": [[3.155, 0.0, 0.0], [0.0, 13.3856, 0.0]], "lower_crystal": {"fills_the_heights_below_A": 0.711, "vectors_A": [[-3.155, 0.0, 0.0], [0.0, -13.3856, 0.0], [1.5775, -5.2055, 0.5258]], "atoms_A": [["Ta", 2.366, 12.642, 6.233], ["C", 2.366, 14.873, 9.388]]}, "atoms_between_A": [["C", 2.366, 4.468, 0.96], ["Ta", 2.366, 11.142, 1.021], ["C", 0.789, 12.649, 1.49], ["Ta", 0.789, 5.947, 1.523], ["C", 2.366, 7.446, 2.01], ["Ta", 2.366, 0.749, 2.043], ["C", 0.789, 2.232, 2.566], ["Ta", 0.789, 8.931, 2.552], ["C", 2.366, 10.42, 3.081], ["Ta", 2.366, 3.727, 3.066], ["C", 0.789, 5.212, 3.592], ["Ta", 0.789, 11.91, 3.613], ["C", 2.366, 0.008, 4.146], ["Ta", 2.366, 6.703, 4.106], ["C", 0.789, 8.194, 4.659], ["Ta", 0.789, 1.494, 4.675], ["C", 2.366, 2.972, 5.201], ["Ta", 2.366, 9.702, 5.157], ["C", 0.789, 11.177, 5.733], ["Ta", 0.789, 4.479, 5.648], ["C", 2.366, 5.971, 6.202], ["Ta", 2.366, 12.667, 6.236], ["Ta", 0.789, 7.447, 6.757], ["C", 0.789, 0.745, 6.807], ["C", 2.366, 8.966, 7.254], ["Ta", 2.366, 2.22, 7.353], ["C", 0.789, 3.738, 7.769], ["Ta", 0.789, 10.455, 7.845], ["Ta", 2.366, 5.206, 8.281], ["C", 2.366, 11.912, 8.416], ["C", 0.789, 6.712, 8.807], ["Ta", 0.789, 13.381, 8.888], ["Ta", 2.366, 8.233, 9.317], ["C", 2.366, 1.517, 9.449], ["C", 0.789, 9.7, 9.887], ["Ta", 0.789, 3.057, 9.904], ["C", 2.366, 4.53, 10.373], ["Ta", 2.366, 11.157, 10.563], ["Ta", 0.789, 6.049, 10.786], ["C", 0.789, 12.684, 11.302], ["Ta", 2.366, 0.953, 11.455], ["C", 2.366, 7.376, 11.572], ["Ta", 0.789, 8.792, 11.814], ["C", 0.789, 2.397, 12.017], ["C", 0.789, 11.525, 12.229], ["Ta", 2.366, 3.892, 12.418], ["Ta", 2.366, 10.584, 13.564], ["C", 0.789, 4.832, 13.753], ["C", 0.789, 9.089, 13.965], ["Ta", 0.789, 2.099, 14.168], ["C", 2.366, 0.683, 14.41], ["Ta", 2.366, 7.646, 14.527], ["C", 0.789, 5.991, 14.68], ["Ta", 0.789, 12.742, 15.196], ["Ta", 2.366, 4.464, 15.419], ["C", 2.366, 11.223, 15.609], ["Ta", 0.789, 9.75, 16.078], ["C", 0.789, 3.007, 16.095], ["C", 2.366, 8.21, 16.533], ["Ta", 2.366, 1.54, 16.665], ["Ta", 0.789, 6.688, 17.094], ["C", 0.789, 0.019, 17.175], ["C", 2.366, 5.219, 17.566], ["Ta", 2.366, 11.898, 17.701], ["Ta", 0.789, 3.762, 18.137], ["C", 0.789, 10.431, 18.213], ["Ta", 2.366, 8.913, 18.629], ["C", 2.366, 2.274, 18.728], ["C", 0.789, 7.438, 19.175], ["Ta", 0.789, 0.754, 19.225], ["C", 2.366, 12.664, 19.78], ["Ta", 2.366, 5.975, 19.746], ["C", 0.789, 4.484, 20.249], ["Ta", 0.789, 11.172, 20.334], ["C", 2.366, 9.665, 20.781], ["Ta", 2.366, 3.009, 20.825], ["C", 0.789, 1.501, 21.323], ["Ta", 0.789, 8.187, 21.307], ["C", 2.366, 6.701, 21.836], ["Ta", 2.366, 0.01, 21.876], ["C", 0.789, 11.905, 22.39], ["Ta", 0.789, 5.217, 22.369], ["C", 2.366, 3.727, 22.901], ["Ta", 2.366, 10.419, 22.916], ["C", 0.789, 8.924, 23.416], ["Ta", 0.789, 2.239, 23.43], ["C", 2.366, 0.753, 23.972], ["Ta", 2.366, 7.442, 23.939], ["C", 0.789, 5.957, 24.492], ["Ta", 0.789, 12.64, 24.459], ["C", 2.366, 11.161, 25.022], ["Ta", 2.366, 4.449, 24.961]], "upper_crystal": {"fills_the_heights_above_A": 25.271, "vectors_A": [[3.155, 0.0, 0.0], [0.0, 13.3856, 0.0], [-1.5775, 5.2055, 0.5258]], "atoms_A": [["Ta", 0.789, 0.744, 19.224], ["C", 0.789, -1.487, 22.379]]}}, "notes_on_the_results": {"doubts": ["In the transmission's longer slab r²SCAN leaves a force of 0.41 eV/Å on a relaxed atom."]}, "run_times": ["r²SCAN relaxation between two leads, in our DFT code (144 atoms): 687 s on 32 vCPUs (Intel Xeon).", "r²SCAN transmission in our DFT code (208 atoms): 123 s on one H100.", "PBEsol transmission in our DFT code (208 atoms): 96 s on one H100.", "LAK transmission in our DFT code (208 atoms): 141 s on one H100.", "PBEsol+SOC transmission in our DFT code (208 atoms): 554 s on one H100."]}